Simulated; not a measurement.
{"formula": "Cs2SnF6", "space_group": "P-3m1", "property": "electric field gradients and quadrupole couplings", "method": {"name": "r²SCAN", "program": "dft", "known_error": "In our tests on 74 crystals, 83 quadrupole couplings of various elements lay typically 10% from the measured ones, and within 25% four times in five, though small ones can be far off."}, "notes": ["The gradients are for atoms at rest. Vzz is the tensor's principal value of largest size. A coupling is the size of eQVzz/h, for the isotope's tabulated quadrupole moment Q (Stone, IAEA, INDC(NDS)-0833, 2021).", "Spin–orbit coupling is left out, which can move the gradients at and beside Sn. In our tests it moved some heavy elements' by next to nothing, and Bi's in Bi₂Se₃ by over half.", "The remaining notes are on the crystal's structure and ground state.", "The gap of a halide in r²SCAN is typically 25 to 35% too narrow, by our tests."], "caution": "The crystal's structure or ground state is in some doubt; see the notes after the results.", "structure": {"cell": {"a": 6.328, "c": 4.998}, "sites": [["Cs", "2d", "1/3", "2/3", 0.3019], ["Sn", "1a", 0, 0, 0], ["F", "6i", 0.1504, 0.8496, 0.7809]], "relaxed_in": "r²SCAN", "starting_structure": "a calculated one from the Materials Project"}, "values": {"sites": {"Cs": {"Vzz_1e21_V_per_m2": 0.35, "asymmetry": 0.0, "Vzz_axis": "along c", "isotope": "133Cs", "quadrupole_coupling_size_MHz": 0.029, "highest_NQR_line_MHz": 0.006}, "Sn": {"Vzz_1e21_V_per_m2": 2.94, "asymmetry": 0.0}, "F": {"Vzz_1e21_V_per_m2": 10.9, "asymmetry": 0.07}}}, "ground_state": {"method": "r²SCAN", "program": "dft", "energy_above_hull_meV_per_atom": 0, "magnetic_order": "none"}, "notes_on_the_results": {"notes": ["The remaining notes are on the crystal's structure and ground state.", "Learned potentials relaxed some other structures of this formula and put them higher, and DFT didn't calculate them, so one may still be lower."]}, "run_times": {"this_property": ["r²SCAN single point with electric field gradients (9 atoms, 243 k-points): 6 s on 4 vCPUs (AMD EPYC)."]}}